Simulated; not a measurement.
{"formula": "Zn(OH)2", "space_group": "P2_12_12_1", "property": "electronic permittivity and Born charges", "method": {"name": "HSE06 perturbation theory, with the ions held, on the structure from r²SCAN", "program": "dft", "known_error": "In our tests of HSE06 on 19 crystals without moments, the electronic permittivity was typically 2% from the measured one, and at worst 35% too low, but no tested crystal was molecular or hydrogen-bonded."}, "notes": ["The indices and the reflectance, at normal incidence, hold well below the gap and above the vibrations, and the polarisability is by Clausius and Mossotti's relation. A single permittivity is a mean over directions, and the single index and the reflectance follow from the mean electronic permittivity. The principal indices are listed lowest first, and the birefringence is their spread.", "Tensors have x along a and y in the plane of a and b, and a Born tensor is that of the atom at its site's listed position, with a row for each direction of the field. An element's sites are numbered in the structure's order.", "The structure's stability wasn't tested in HSE06.", "The remaining notes are on the crystal's structure and ground state.", "The gap in r²SCAN is typically 20 to 30% too narrow, by our tests."], "structure": {"cell": {"a": 4.834, "b": 5.075, "c": 8.533}, "sites": [["Zn", "4a", 0.0717, 0.1471, 0.1238], ["O", "4a", 0.1155, 0.6176, 0.5789], ["O", "4a", 0.1759, 0.8175, 0.2238], ["H", "4a", 0.0325, 0.1391, 0.8427], ["H", "4a", 0.2487, 0.68, 0.1537]], "relaxed_in": "r²SCAN", "starting_structure": "a measured one, of the deuterated compound, from the Crystallography Open Database"}, "values": {"electronic_permittivity": 2.44, "refractive_index": 1.56, "principal_refractive_indices": [1.56, 1.56, 1.563], "birefringence": 0.003, "reflectance_below_the_gap": 0.048, "electronic_polarisability_Å3_per_formula_unit": 4.04, "electronic_permittivity_tensor": [[2.44, 0, 0], [0, 2.43, 0], [0, 0, 2.43]], "born_charges_e": [{"site": "Zn", "mean": 1.94, "tensor": [[1.9, 0.06, 0.02], [-0.06, 1.9, -0.11], [-0.05, -0.2, 2.02]]}, {"site": "O1", "mean": -1.53, "tensor": [[-1.68, -0.04, -0.12], [-0.07, -1.33, 0.12], [-0.11, 0.08, -1.57]]}, {"site": "O2", "mean": -1.53, "tensor": [[-1.44, 0.11, 0.03], [0.1, -1.7, 0.13], [0, 0.11, -1.45]]}, {"site": "H1", "mean": 0.55, "tensor": [[0.83, 0.15, -0.48], [0.06, 0.26, -0.01], [-0.45, -0.07, 0.57]]}, {"site": "H2", "mean": 0.56, "tensor": [[0.38, -0.3, -0.16], [-0.27, 0.86, 0.39], [-0.13, 0.39, 0.42]]}]}, "measured": ["Measured: refractive index 1.5777 (at 589 nm, middle principal value).", "Measured: refractive index 1.58 (wülfingite, at 589 nm, greatest principal value).", "Measured: refractive index 1.5705 (at 589 nm, least principal value)."], "ground_state": {"method": "r²SCAN", "program": "dft", "energy_above_hull_meV_per_atom": 0, "magnetic_order": "none"}, "run_times": {"this_property": ["HSE06 single point (20 atoms, 18 k-points): 18 s on 16 vCPUs (Intel Xeon).", "HSE06 DFPT permittivity and Born charges with their ground state (20 atoms, 18 k-points, further k-points of its own for the field's response): 33 s on 16 vCPUs (Intel Xeon).", "Together these used 14 vCPU-minutes."]}}